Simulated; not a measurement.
{"formula": "BaSb2B2O7", "space_group": "R32", "property": "point defect", "of": {"defect": "Sm on Sb's site"}, "method": {"name": "HSE06 supercell at one k-point, with the atoms held where r²SCAN left them after a search in PBEsol, and corrected for its size, with the 4f electrons of Sm held in the core, as many as Sm³⁺ has", "program": "VASP 6.6.1, with our DFT code for the band gap and the permittivities, and pydefect 0.10.1 for the correction", "known_error": "This sort of defect wasn't checked systematically, but donors' levels deeper than 0.1 eV were 0.3 eV from measured ones on average, and anion vacancies' 0.5 eV; any level at which the 4f shell of Sm gains or loses an electron is missing, and so is any charge that needs one; it binds localised holes less deeply than our study in r²SCAN, by up to 2 eV in the widest gaps."}, "notes": ["Charges from +2 to −2 were calculated, in a supercell of 72 atoms whose images lie 10.2 Å apart. There, at one mean-value k-point, away from Γ, VASP relaxed 14 defect structures with PBEsol, and then, with r²SCAN, the best at each charge that the defect held. A relaxation stops, often at its first step in the second functional, once it is predicted to gain under 4 meV more in the first or 8 meV in the second, and that gain is counted. One that runs out of steps may have up to 50 meV left. The size correction (after Kumagai and Oba) uses a static permittivity of 12.1 to 14.1 by axis.", "An electron that might trap itself beside it wasn't sought.", "The remaining notes are on the crystal's structure and ground state.", "The gap in r²SCAN is typically 20 to 30% too narrow, by our tests."], "caution": "Some of these results are doubtful; see the notes after them.", "values": {"stable_charges": null, "transition_levels": null}, "structure": {"cell": {"a": 5.102, "c": 22.035}, "sites": [["Ba", "3a", 0, 0, 0], ["Sb", "6c", 0, 0, 0.209], ["B", "6c", 0, 0, 0.4337], ["O", "3b", 0, 0, 0.5], ["O", "18f", 0.0282, 0.5672, 0.0749]], "relaxed_in": "r²SCAN", "starting_structure": "a calculated one, made by putting other elements into a structure from the Materials Project or the Crystallography Open Database and relaxing it with the learned potential PET-OMat"}, "ground_state": {"method": "r²SCAN", "program": "our DFT code", "energy_above_hull_meV_per_atom": 8, "magnetic_order": "none"}, "notes_on_the_results": {"notes": ["VASP then ran HSE06 on two of the defect's structures and on the perfect cell, with the atoms held. Those are the states that were stable in r²SCAN or might become so, and the hybrid hasn't tested any other charge. The valence-band top is the perfect cell's highest level, moved by r²SCAN's step from its k-point to the true top, and the gap of 3.6 eV is HSE06's by our DFT code. These values leave out spin–orbit coupling, which hardly changes the ground state's gap.", "Its levels in HSE06 aren't settled, since the study in r²SCAN, with self-interaction taken out, traps a hole on it, and the hybrid binds it less than that study does, and by under 0.6 eV if at all, on a structure from that study.", "Counting from the valence-band top, the study from r²SCAN's energies, in the same gap, has (+1/0) at 0.57 eV. That study's energy at a charge of +1 isn't plain r²SCAN's, whose self-interaction tends to spread a carrier. The trapped hole's energy is taken from its orbital, as calculated in the same structure without that carrier.", "These further numbers aren't settled. By HSE06's own states, at +1 and 0, (+1/0) lies 0.18 eV inside the valence band, and the charge is 0 throughout the gap."]}, "run_times": {"this_property": ["Our DFT code, r²SCAN single point (12 atoms, 64 k-points): 6 s on 4 vCPUs (AMD EPYC).", "Our DFT code, HSE06 single point with band energies (12 atoms, 64 k-points, bands at 4 k-points): 79 s on 16 vCPUs (Intel Xeon).", "Our DFT code, r²SCAN single point with band energies (12 atoms, 108 k-points, bands at 4 k-points): 10 s on 4 vCPUs (Intel Xeon).", "Our DFT code, r²SCAN DFPT Γ-point phonons, permittivity and Born charges with their ground state (12 atoms, 64 k-points, further k-points of its own for the field's response): 96 s on 4 vCPUs (Intel Xeon Platinum 8175M).", "Our DFT code, r²SCAN DFPT Γ-point phonons with their ground state (12 atoms, 196 k-points): 26 s on 16 vCPUs (Intel Xeon).", "pydefect, finite-size charge corrections, 20 runs: 2 to 5 s each on 4 vCPUs, summing to 52 s.", "Its runs, timed or not, include those on the perfect crystal, and the semilocal search for the defect's structures."]}}